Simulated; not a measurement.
{"formula": "ZrCo2", "space_group": "Fd-3m", "property": "surface energy and work function", "of": {"face": "(1 1 0)", "terminations": ["ZrCo, with Co at 1.23 Å beneath it as cut", "Co, with ZrCo at 1.23 Å beneath it as cut"]}, "method": {"name": "r²SCAN on a slab", "program": "dft", "known_error": "In our r²SCAN tests on four faces of Fe and Ni, work functions were 0.25 to 1.0 eV too low, and Fe's mean surface energy matched measurement; other magnets' are untested."}, "notes": ["The slab was started in the crystal's magnetic order, and no other was tried at the face.", "The surface stress is rough: in our test on one face of a metal, it went from 0.8 to 1.9 N/m with the mesh and the thickness.", "The moments are sizes, for each element's outermost atoms, however deep those lie. Each is within a sphere whose radius is about 0.4 of its atom's shortest bond, so a change in that bond at the face changes the value by that alone.", "The cut breaks 41.0 Zr–Co (2.88 Å), 17.6 Co–Co (2.46 Å) and 5.9 Zr–Zr (3.01 Å) bonds per nm², for the two new faces together.", "The slab's two sides differ, so its energy and stress are their means, and any pair of numbers is in the order of the terminations.", "The slab is bare and stoichiometric. A learned potential (PET-OMat) chose its cut and starting positions, from which r²SCAN relaxed it, with its middle held. A reconstruction may have been missed, and no other thickness was tried.", "The remaining notes are on the crystal's structure and ground state.", "r²SCAN puts the magnetic metals Cr, Fe and Co too low in energy beside many of their compounds, so one that has been made can seem unstable, most of all where that element is among its competing phases.", "r²SCAN can give a metal moments that are too large, or that the real one lacks, and can choose the wrong order."], "values": {"mean_surface_energy_J_per_m2": 2.43, "work_function_eV": [3.66, 4.29], "mean_tensile_surface_stress_averaged_over_directions_N_per_m": 1.6, "outer_atoms_move_out_from_slab_middle_A": [{"Zr": 0.04, "Co": -0.31}, {"Co": -0.17}], "moment_within_spheres_of_topmost_atoms_μB": [{"Zr": 0.58, "Co": 1.47}, {"Zr": 0.35, "Co": 1.84}], "their_moment_within_spheres_in_the_crystal_μB": [{"Zr": 0.35, "Co": 1.39}, {"Zr": 0.35, "Co": 1.39}]}, "structure": {"origin_choice": 2, "cell": {"a": 6.946}, "sites": [["Zr", "8a", 0.125, 0.125, 0.125], ["Co", "16d", 0.5, 0.5, 0.5]], "relaxed_in": "r²SCAN", "starting_structure": "a measured one from the Crystallography Open Database", "slab": {"atoms": 30, "thickness_A": 12.3, "surface_cell": {"a": 4.91, "b": 6.95, "gamma": 90.0}}}, "ground_state": {"method": "r²SCAN", "program": "dft", "energy_above_hull_meV_per_atom": 34, "magnetic_order": "ferromagnetic"}, "notes_on_the_results": {"notes": ["Another cut of this face gives 2.41 J/m², as the mean of its two sides.", "Another cut of this face gives 2.43 J/m²."]}, "run_times": {"this_property": ["The learned potential PET-OMat, first guess at the structure, which DFT may not use (6 atoms): 8 s on 4 vCPUs (AMD EPYC).", "The learned potential PET-OMat, screening and relaxations of candidate slabs, 3 runs (at most 96 atoms): from 42 s (1 face) to 95 s (7 faces) on 16 vCPUs, summing to 3.0 min.", "r²SCAN relaxation in a fixed cell, 7 runs (spin-polarised, cell with vacuum): from 52 s (18 atoms, 64 k-points, 4 steps) to 9.7 min (60 atoms, 24 k-points, 7 steps) on 16 vCPUs (AMD EPYC), summing to 31 min.", "r²SCAN single point, 10 runs (spin-polarised): from 32 s (18 atoms, 121 k-points, cell with vacuum) to 7.4 min (60 atoms, 44 k-points, cell with vacuum) on 16 vCPUs (AMD EPYC), summing to 25 min.", "r²SCAN single point, 3 runs (6 atoms, spin-polarised): from 95 s (2,057 k-points) to 3.8 min (2,376 k-points) on 4 vCPUs (AMD EPYC), summing to 7.4 min.", "Together these used 16 vCPU-hours.", "These runs were for 7 cuts of its faces together."]}}